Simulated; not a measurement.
{"formula": "Ag3PS4", "space_group": "Pmn2_1", "property": "self-trapping of a carrier as a small polaron", "of": {"carrier": "hole"}, "method": {"name": "r²SCAN supercell at one k-point, searched from several distortions in PBEsol, with the carrier's self-interaction avoided by taking its energy from an orbital of the distorted, neutral cell and its forces from a run with a twentieth of it", "program": "VASP 6.6.1, with our DFT code for the permittivities", "known_error": "In 34 cases in oxides and halides, of which only three were free holes, it agreed with measurement on whether a carrier traps itself."}, "notes": ["A starting distortion around a single atom was calculated for S and Ag, and for no other element. A lower state may have been missed, since the starting structures covered two of the three sites of S.", "Only a few of the crystal's bonds and sites were distorted, so a trap elsewhere isn't ruled out.", "The remaining notes are on the crystal's structure and ground state.", "r²SCAN puts Cu's and Ag's filled d levels too high, so such a compound's gap is typically 0.6 to 1.1 eV too narrow, and can close."], "values": {"trapping_energy_eV": 0.0}, "structure": {"cell": {"a": 7.64, "b": 6.902, "c": 6.518}, "sites": [["Ag", "2a", 0, 0.1469, 0], ["Ag", "4b", 0.2245, 0.3006, 0.4476], ["P", "2a", 0, 0.806, 0.4711], ["S", "2a", 0, 0.0776, 0.6022], ["S", "2a", 0, 0.8084, 0.157], ["S", "4b", 0.2202, 0.6577, 0.5694]], "relaxed_in": "r²SCAN", "starting_structure": "a measured one from the Crystallography Open Database"}, "ground_state": {"method": "r²SCAN", "program": "our DFT code", "energy_above_hull_meV_per_atom": 0, "magnetic_order": "none"}, "notes_on_the_results": {"notes": ["The supercell has 48 atoms, and its images lie 9.5 Å apart. In that cell, at one mean-value k-point, away from Γ, VASP relaxed six starting distortions with PBEsol, in which none bound the hole, and then the likeliest of them with r²SCAN. In r²SCAN, at that k-point, the undistorted cell's highest filled orbital is 52% on S and 48% on Ag, counting only what lies within spheres about the atoms.", "No self-trapped hole was found. From the likeliest starting structure it spread too far to count as localised in both functionals, even when the forces that it exerts on the atoms were artificially increased. So the trapping energy is given as 0. A large polaron, wider than the cell, isn't ruled out."]}, "run_times": {"this_property": ["Our DFT code, r²SCAN single point (16 atoms, 36 k-points): 15 s on 4 vCPUs (AMD EPYC).", "Our DFT code, r²SCAN DFPT Γ-point phonons, permittivity and Born charges with their ground state (16 atoms, 48 k-points, further k-points of its own for the field's response): 1.9 min on 16 vCPUs (AMD EPYC).", "pydefect, finite-size charge corrections, 2 runs: 2 s each on 4 vCPUs (Intel Xeon)."]}}